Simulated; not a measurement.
{"formula": "Sc4Pt2AgAu", "space_group": "R-3m", "property": "orbital make-up of the electronic states", "method": {"name": "r²SCAN, with Löwdin's projections of the states", "program": "our DFT code", "known_error": "In our tests on 61 crystals, our DFT code and VASP agreed within 0.05 eV on a centre and 1 point on a share nine times in ten, but another choice of orbitals often changes a share by 10 to 60% of itself, and typically moves a centre by 0.1 eV, or by 0.3 for an early metal's d and 0.7 for a metal's p."}, "notes": ["Our DFT code projects the states on free atoms' orbitals, made orthogonal by Löwdin's method, and our own script averages over energy, so counts and shares are approximate.", "A shell's centre is the mean energy of the middle 80% of its filled states, over all its element's atoms, and its marks are the means around their 10% and 90% points. Its count includes its share of the bonds, so a formally empty shell has one too.", "Energies are from the Fermi level, and states are counted down to −12 eV, or −17 for Sc 3d. A shell may have gaps between its marks, so its centre is a mean and needn't be a level. Weight in a distant band can pull a mark far out, and the centre too.", "Densities of states are of both spins, and are converged to about 5%, except beside narrow peaks and in dips. Those at the Fermi level are averaged over about 0.1 eV, so beside a steep edge they take in its tail.", "The rest of the states lies in shells that aren't named, such as most elements' outer s, or in no orbital, as between the atoms. Most metals' empty p shells aren't projected on, so their neighbours' counts and shares take in part of that weight.", "The d shell of Sc is wide enough to take in part of the neighbours' states, so its weight in the filled states and at the Fermi level can be too high.", "These states are calculated without spin–orbit coupling, which would split Au 5d and Pt 5d."], "values": {"filled_shells": {"Sc 3d": {"electrons_per_atom": 1.8, "centre_eV": -2.59, "lower_mark_eV": -5.7, "upper_mark_eV": -0.3}, "Pt 5d": {"electrons_per_atom": 9.0, "centre_eV": -3.65, "lower_mark_eV": -4.8, "upper_mark_eV": -2.6}, "Ag 4d": {"electrons_per_atom": 9.7, "centre_eV": -5.63, "lower_mark_eV": -6.0, "upper_mark_eV": -4.4}, "Au 5d": {"electrons_per_atom": 9.6, "centre_eV": -5.46, "lower_mark_eV": -5.9, "upper_mark_eV": -4.0}}, "states_at_the_fermi_level_per_eV_per_atom": 0.65, "mean_states_per_eV_per_atom_in_ranges_from_the_fermi_level": {"−1.5 to 0 eV": 0.48, "−0.3 to 0 eV": 0.56, "0 to 0.3 eV": 0.69, "0 to 1.5 eV": 1.11}, "shares_at_the_fermi_level_percent": {"Sc 3d": 57, "Pt 5d": 9, "Au 5d": 2, "Ag 4d": 1, "the rest": 31}, "states_at_the_fermi_level_per_eV_per_atom_of_its_element": {"Sc 3d": 0.74, "Pt 5d": 0.22, "Ag 4d": 0.071, "Au 5d": 0.13}}, "structure": {"cell": {"a": 4.71, "c": 23.181}, "sites": [["Sc", "6c", 0, 0, 0.1258], ["Sc", "6c", 0, 0, 0.376], ["Pt", "6c", 0, 0, 0.2537], ["Ag", "3a", 0, 0, 0], ["Au", "3b", 0, 0, 0.5]], "relaxed_in": "r²SCAN", "starting_structure": "a calculated one from the Alexandria database"}, "ground_state": {"method": "r²SCAN", "program": "our DFT code", "energy_above_hull_meV_per_atom": 12, "magnetic_order": "none"}, "notes_on_the_results": {"notes": ["Within 1.5 eV of the Fermi level the density of states, per eV and atom and averaged over about 0.1 eV, is highest (1.68) at +1.05 eV. Within 1.5 eV of the Fermi level it is lowest (0.20) at the lower end of that range."]}, "run_times": {"this_property": ["Our DFT code, r²SCAN single point with density of states (8 atoms, 9×9×9 k-mesh, 16×16×16 k-mesh for the density of states): 27 s on 16 vCPUs (AMD EPYC)."]}}